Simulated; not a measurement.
{"formula": "W2Ru5GaB2", "space_group": "P4/mbm", "property": "electric field gradients and quadrupole couplings", "method": {"name": "r²SCAN", "program": "dft", "known_error": "In our tests on 74 crystals, 83 quadrupole couplings of various elements lay typically 10% from the measured ones, and within 25% four times in five, though small ones can be far off."}, "notes": ["The gradients are for atoms at rest. Vzz is the tensor's principal value of largest size. A coupling is the size of eQVzz/h, for the isotope's tabulated quadrupole moment Q (Stone, IAEA, INDC(NDS)-0833, 2021). A site's number counts its element's sites in the structure's order.", "Spin–orbit coupling is left out, which can move the gradients at and beside W. In our tests it moved some heavy elements' by next to nothing, and Bi's in Bi₂Se₃ by over half.", "We haven't compared a gradient at W with measurement, so the known error doesn't cover it."], "caution": "Some of these results are doubtful; see the notes after them.", "structure": {"cell": {"a": 9.253, "c": 2.892}, "sites": [["W", "4g", 0.1784, 0.6784, 0], ["Ru", "2c", 0, 0.5, 0.5], ["Ru", "8j", 0.0675, 0.2162, 0.5], ["Ga", "2a", 0, 0, 0], ["B", "4g", 0.3747, 0.8747, 0]], "relaxed_in": "r²SCAN", "starting_structure": "a calculated one from the Alexandria database"}, "values": {"sites": {"W": {"Vzz_1e21_V_per_m2": -21.7, "asymmetry": 0.76}, "Ru1": {"Vzz_1e21_V_per_m2": 3.04, "asymmetry": 0.05, "isotope": "101Ru", "quadrupole_coupling_size_MHz": 33.9, "highest_NQR_line_MHz": 10.2}, "Ru2": {"Vzz_1e21_V_per_m2": 3.13, "asymmetry": 0.52, "isotope": "101Ru", "quadrupole_coupling_size_MHz": 34.8, "highest_NQR_line_MHz": 9.96}, "Ga": {"Vzz_1e21_V_per_m2": 2.08, "asymmetry": 0.0, "Vzz_axis": "along c", "isotope": "69Ga", "quadrupole_coupling_size_MHz": 8.6, "highest_NQR_line_MHz": 4.3}, "B": {"Vzz_1e21_V_per_m2": 0.29, "asymmetry": 0.86, "isotope": "11B", "quadrupole_coupling_size_MHz": 0.287, "highest_NQR_line_MHz": 0.16}}}, "ground_state": {"method": "r²SCAN", "program": "dft", "energy_above_hull_meV_per_atom": 0, "magnetic_order": "none"}, "notes_on_the_results": {"notes": ["By Löwdin's projections, Ga's p orbital along the axis of Vzz holds 0.73 electrons, and the two across it 0.84 each on average. These counts move charge from anions to cations, so they compare only between sites with like neighbours, and to about 0.03 electron. In our tests an imbalance of under 0.2 electron followed the gradient poorly.", "At W, Ru1, Ru2 and B, a coarser mesh of k-points may change the gradient by up to a quarter, or by 0.04 × 10²¹ V/m² where it is small.", "Where the asymmetry is near 1, Vzz's sign and axis say little."]}, "run_times": {"this_property": ["r²SCAN single point with electric field gradients, 2 runs (20 atoms): 38 s (750 k-points) and 43 s (352 k-points) on 16 vCPUs (Intel Xeon).", "r²SCAN single point (20 atoms, 352 k-points): 31 s on 16 vCPUs (Intel Xeon).", "Together these used 30 vCPU-minutes."]}}